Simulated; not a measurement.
{"material": "Pt(001) on ZrO₂(101) (tetragonal zirconia structure)", "family": "metal films on oxides and halides", "design": {"metal": "Pt(001)", "substrate": "t-ZrO2(101)"}, "interface": "Pt(001) on ZrO₂(101) (tetragonal zirconia structure)", "metal_structure": "fcc", "model": "A clean film on a clean face, at 0 K. It is strained to a common cell with at least six of its atoms to a layer, and never to a smaller one or a multiple of that, even where the two lattices match, so it usually meets the face at many different sites. The work of adhesion is the work to part them, or twice the metal's surface energy if that is less. The contact angle follows from it by the Young–Dupré equation.", "method": "r²SCAN+rVV10 with PAW at 450 eV, in the DFT code. The learned potential PET-MAD searched for the face's reconstruction and the film's placing, and DFT relaxed the lowest that it found, with the ceramic's lower half held and the film's outer layers rigid. There is no dipole correction. Each material's crystal and surface energy, and an insulator's band edges, were calculated once beforehand, and aren't among this design's timed runs.", "check_against_measurements": {"summary": "The work of adhesion was compared with published wetting, mostly read at second hand (Harding 1970, Ogino 1973, Li 1992, Gladkikh 2015, and others). Nearly all is of liquid drops, whose works were divided by 0.78, the median ratio of the liquids' measured tensions to the calculated surface energies. On 46 pairs, changes were 0.73 J/m² off, against 0.84 for predicting none, but changes of substrate alone were no better than predicting none, and Fe, Co and Ni on silica came out about 1 J/m² too low. So the least change is supported only for a change of metal. A single contact angle, fitted to all pairs, does better, at 0.60. Pairs that reacted in the laboratory were left out, though some are allowed here, such as Ti on MgO. The angle was not scored, and the height and the barrier are unchecked. Three pairs that were found later, on Y₂O₃ and BaTiO₃, were missed by 0.4 to 0.6 J/m², and leave those figures nearly as they are. Only 16 of the listed crystals were compared, so the rest are unchecked, as are films of Sb, Bi and compounds.", "properties": {"work of adhesion": {"bar": "missed, with an error in a change of 0.73 J/m² where at most 0.45 was allowed, and 73% of signs right where 80% were needed", "least_change_taken_as_resolved": "0.8 J/m²"}}, "failed": {"a work of adhesion's change between two substrates": "an error in a change of 0.68 J/m², against a bar of 0.45 and 0.60 for predicting no change"}}, "work_of_adhesion_J_per_m2": 1.39, "work_to_part_J_per_m2": 1.39, "work_to_part_before_sides_relax_J_per_m2": 1.9, "work_to_part_by_PET_MAD_J_per_m2": 0.84, "given_back_as_sides_relax_J_per_m2": {"film": 0.22, "ceramic": 0.29}, "contact_angle_degrees": 116, "metal_surface_energy_J_per_m2": 2.5, "ceramic_surface_energy_mean_of_both_faces_J_per_m2": 1.48, "first_layer_above_highest_ceramic_atom_angstrom": 1.66, "first_layer_to_nearest_ceramic_atom": {"Pt–O": {"least_angstrom": 2.09, "mean_angstrom": 2.47, "film_atoms": 12, "film_atoms_near_the_least": 7, "near_means_within_angstrom": 0.35}, "Pt–Zr": {"least_angstrom": 2.86, "mean_angstrom": 3.06, "film_atoms": 12, "film_atoms_near_the_least": 10, "near_means_within_angstrom": 0.35}}, "in_the_top_angstrom_of_a_cell_of_the_bare_face": "2 O and 2 Zr", "area_angstrom2": 90.9, "film_principal_strains": [0.0427, -0.0576], "angle_as_laid_between_film_shortest_in_plane_bond_and_face_shortest_repeat_degrees": 23.7, "k_mesh": [4, 2, 1], "electron_barrier_with_HSE06_edges_eV": 2.41, "ceramic_HSE06_gap_on_its_mesh_eV": 5.71, "barrier_range_over_the_middle_atoms_eV": 0.42, "barrier_definition": "The bulk's HSE06 conduction edge, lined up on the electrostatic potential at the slab's middle atoms, less the slab's r²SCAN+rVV10 Fermi level. The range is the span of those atoms' line-ups. That span is between single sites of a thin, relaxed slab, and isn't the mean's error. In 173 test designs the innermost atoms alone moved the mean by at most about 0.25 eV.", "bulk_HSE06_and_r2SCAN_edges_seconds_on_16_CPUs": 43, "structure_relaxed_by_PET_MAD": {"cell_angstrom": [[-6.321, 0.0, 0.0], [0.0, -14.374, 0.0], [0.0, 0.0, 26.591]], "elements": ["O", "O", "O", "O", "O", "O", "O", "O", "Zr", "Zr", "Zr", "Zr", "Zr", "Zr", "Zr", "Zr", "O", "O", "O", "O", "O", "O", "O", "O", "O", "O", "O", "O", "O", "O", "O", "O", "Zr", "Zr", "Zr", "Zr", "Zr", "Zr", "Zr", "Zr", "O", "O", "O", "O", "O", "O", "O", "O", "O", "O", "O", "O", "O", "O", "O", "O", "Zr", "Zr", "Zr", "Zr", "Zr", "Zr", "Zr", "Zr", "O", "O", "O", "O", "O", "O", "O", "O", "Pt", "Pt", "Pt", "Pt", "Pt", "Pt", "Pt", "Pt", "Pt", "Pt", "Pt", "Pt", "Pt", "Pt", "Pt", "Pt", "Pt", "Pt", "Pt", "Pt", "Pt", "Pt", "Pt", "Pt", "Pt", "Pt", "Pt", "Pt", "Pt", "Pt", "Pt", "Pt", "Pt", "Pt", "Pt", "Pt", "Pt", "Pt", "Pt", "Pt", "Pt", "Pt", "Pt", "Pt", "Pt", "Pt", "Pt", "Pt"], "positions_angstrom": [[-1.021, -8.796, 5.5], [-1.021, -5.202, 5.5], [-1.021, -1.609, 5.5], [-1.021, -12.389, 5.5], [-4.515, -10.736, 5.751], [-4.515, -7.143, 5.751], [-4.515, -3.549, 5.751], [-4.515, -14.33, 5.751], [-5.489, -8.908, 6.36], [-5.489, -5.314, 6.36], [-5.489, -1.721, 6.36], [-5.489, -12.501, 6.36], [-2.247, -10.854, 6.455], [-2.247, -7.261, 6.455], [-2.247, -3.668, 6.455], [-2.247, -0.074, 6.455], [-3.082, -8.99, 7.049], [-3.082, -5.397, 7.049], [-3.082, -1.803, 7.049], [-3.082, -12.584, 7.049], [-0.366, -10.671, 7.276], [-0.366, -7.078, 7.276], [-0.366, -3.484, 7.276], [-0.366, -14.265, 7.276], [-5.256, -8.886, 8.438], [-5.256, -5.293, 8.438], [-5.256, -1.7, 8.438], [-5.256, -12.48, 8.438], [-2.499, -10.78, 8.737], [-2.499, -7.187, 8.737], [-2.499, -3.594, 8.737], [-2.499, 0.0, 8.737], [-3.353, -8.984, 9.327], [-3.353, -5.39, 9.327], [-3.353, -1.797, 9.327], [-3.353, -12.577, 9.327], [-0.192, -10.78, 9.327], [-0.192, -7.187, 9.327], [-0.192, -3.594, 9.327], [-0.192, 0.0, 9.327], [-1.024, -8.992, 9.957], [-1.088, -5.384, 9.913], [-1.058, -1.782, 9.929], [-1.076, -12.562, 9.945], [-4.66, -10.726, 10.266], [-4.63, -7.094, 10.211], [-4.633, -3.51, 10.196], [-4.596, -14.256, 10.213], [-3.136, -8.859, 11.405], [-3.216, -5.282, 11.409], [-3.173, -1.732, 11.374], [-3.172, -12.472, 11.507], [-0.569, -10.823, 11.828], [-0.485, -7.132, 11.659], [-0.507, -3.599, 11.624], [-0.42, 0.003, 11.601], [-1.282, -8.922, 12.389], [-1.32, -5.378, 12.254], [-1.251, -1.797, 12.295], [-1.278, -12.698, 12.308], [-4.584, -10.791, 12.325], [-4.443, -7.19, 12.269], [-4.451, -3.551, 12.247], [-4.382, -14.425, 12.263], [-5.42, -8.945, 12.616], [-5.376, -5.34, 12.87], [-5.389, -1.772, 12.714], [-5.366, -12.67, 12.93], [-2.84, -10.391, 13.429], [-2.549, -7.054, 13.162], [-2.616, -3.42, 13.203], [-2.439, -14.499, 13.15], [-7.278, -8.395, 15.247], [-4.784, -7.155, 15.276], [-8.544, -6.075, 14.973], [-6.129, -10.728, 15.186], [-9.937, -9.491, 15.198], [-7.833, -14.322, 15.028], [-4.741, -12.957, 14.965], [-8.528, -11.816, 14.873], [-6.84, -16.74, 15.199], [-4.3, -15.558, 15.311], [-6.073, -19.258, 14.81], [-9.766, -18.061, 15.094], [-9.183, -7.792, 17.177], [-6.582, -6.608, 17.201], [-3.926, -5.389, 17.147], [-8.108, -10.204, 17.188], [-5.438, -9.011, 17.168], [-9.718, -13.796, 17.116], [-7.107, -12.599, 17.012], [-4.4, -11.42, 17.178], [-8.692, -16.239, 17.147], [-6.117, -14.981, 17.144], [-7.646, -18.663, 16.909], [-5.043, -17.43, 17.154], [-7.356, -8.427, 19.128], [-4.722, -7.229, 19.128], [-8.409, -6.031, 19.128], [-6.302, -10.822, 19.128], [-9.99, -9.625, 19.128], [-7.883, -14.416, 19.128], [-5.249, -13.218, 19.128], [-8.936, -12.02, 19.128], [-6.829, -16.812, 19.128], [-4.195, -15.614, 19.128], [-5.776, -19.207, 19.128], [-9.463, -18.009, 19.128], [-9.2, -7.828, 21.091], [-6.566, -6.63, 21.091], [-3.932, -5.432, 21.091], [-8.146, -10.224, 21.091], [-5.512, -9.026, 21.091], [-9.726, -13.817, 21.091], [-7.092, -12.619, 21.091], [-4.459, -11.421, 21.091], [-8.673, -16.213, 21.091], [-6.039, -15.015, 21.091], [-7.619, -18.608, 21.091], [-4.986, -17.41, 21.091]]}, "structure_relaxed_by_DFT": {"cell_angstrom": [[-6.321, 0.0, 0.0], [0.0, -14.374, 0.0], [0.0, 0.0, 26.591]], "elements": ["O", "O", "O", "O", "O", "O", "O", "O", "Zr", "Zr", "Zr", "Zr", "Zr", "Zr", "Zr", "Zr", "O", "O", "O", "O", "O", "O", "O", "O", "O", "O", "O", "O", "O", "O", "O", "O", "Zr", "Zr", "Zr", "Zr", "Zr", "Zr", "Zr", "Zr", "O", "O", "O", "O", "O", "O", "O", "O", "O", "O", "O", "O", "O", "O", "O", "O", "Zr", "Zr", "Zr", "Zr", "Zr", "Zr", "Zr", "Zr", "O", "O", "O", "O", "O", "O", "O", "O", "Pt", "Pt", "Pt", "Pt", "Pt", "Pt", "Pt", "Pt", "Pt", "Pt", "Pt", "Pt", "Pt", "Pt", "Pt", "Pt", "Pt", "Pt", "Pt", "Pt", "Pt", "Pt", "Pt", "Pt", "Pt", "Pt", "Pt", "Pt", "Pt", "Pt", "Pt", "Pt", "Pt", "Pt", "Pt", "Pt", "Pt", "Pt", "Pt", "Pt", "Pt", "Pt", "Pt", "Pt", "Pt", "Pt", "Pt", "Pt"], "positions_angstrom": [[-1.021, -8.796, 5.5], [-1.021, -5.202, 5.5], [-1.021, -1.609, 5.5], [-1.021, -12.389, 5.5], [-4.515, -10.736, 5.751], [-4.515, -7.143, 5.751], [-4.515, -3.549, 5.751], [-4.515, -14.33, 5.751], [-5.489, -8.908, 6.36], [-5.489, -5.314, 6.36], [-5.489, -1.721, 6.36], [-5.489, -12.501, 6.36], [-2.247, -10.854, 6.455], [-2.247, -7.261, 6.455], [-2.247, -3.668, 6.455], [-2.247, -0.074, 6.455], [-3.082, -8.99, 7.049], [-3.082, -5.397, 7.049], [-3.082, -1.803, 7.049], [-3.082, -12.584, 7.049], [-0.366, -10.671, 7.276], [-0.366, -7.078, 7.276], [-0.366, -3.484, 7.276], [-0.366, -14.265, 7.276], [-5.256, -8.886, 8.438], [-5.256, -5.293, 8.438], [-5.256, -1.7, 8.438], [-5.256, -12.48, 8.438], [-2.499, -10.78, 8.737], [-2.499, -7.187, 8.737], [-2.499, -3.594, 8.737], [-2.499, 0.0, 8.737], [-3.353, -8.984, 9.327], [-3.353, -5.39, 9.327], [-3.353, -1.797, 9.327], [-3.353, -12.577, 9.327], [-0.192, -10.78, 9.327], [-0.192, -7.187, 9.327], [-0.192, -3.594, 9.327], [-0.192, 0.0, 9.327], [-1.034, -8.99, 9.93], [-1.087, -5.386, 9.916], [-1.068, -1.784, 9.892], [-1.08, -12.564, 9.936], [-4.651, -10.737, 10.25], [-4.622, -7.099, 10.202], [-4.626, -3.51, 10.184], [-4.591, -14.269, 10.214], [-3.136, -8.869, 11.399], [-3.209, -5.269, 11.398], [-3.162, -1.742, 11.381], [-3.173, -12.492, 11.504], [-0.579, -10.826, 11.801], [-0.475, -7.135, 11.651], [-0.496, -3.588, 11.605], [-0.432, -0.015, 11.585], [-1.282, -8.925, 12.394], [-1.316, -5.368, 12.235], [-1.245, -1.81, 12.326], [-1.272, -12.711, 12.289], [-4.586, -10.792, 12.3], [-4.457, -7.201, 12.255], [-4.432, -3.545, 12.228], [-4.366, -14.424, 12.263], [-5.421, -8.96, 12.579], [-5.374, -5.333, 12.829], [-5.372, -1.77, 12.713], [-5.387, -12.666, 12.876], [-2.842, -10.415, 13.404], [-2.544, -7.048, 13.115], [-2.586, -3.445, 13.172], [-2.427, -14.504, 13.157], [-7.279, -8.38, 15.186], [-4.816, -7.151, 15.243], [-8.602, -6.09, 14.955], [-6.142, -10.724, 15.176], [-9.956, -9.474, 15.148], [-7.723, -14.314, 15.004], [-4.788, -12.977, 14.928], [-8.537, -11.838, 14.864], [-6.796, -16.736, 15.17], [-4.292, -15.562, 15.264], [-6.105, -19.258, 14.769], [-9.773, -18.066, 15.066], [-9.188, -7.788, 17.125], [-6.597, -6.582, 17.148], [-3.919, -5.376, 17.106], [-8.106, -10.185, 17.12], [-5.445, -8.987, 17.13], [-9.69, -13.771, 17.036], [-7.088, -12.578, 17.01], [-4.385, -11.396, 17.117], [-8.673, -16.21, 17.081], [-6.089, -14.949, 17.101], [-7.641, -18.629, 16.878], [-5.028, -17.408, 17.122], [-7.348, -8.398, 19.053], [-4.714, -7.2, 19.053], [-8.401, -6.002, 19.053], [-6.294, -10.794, 19.053], [-9.982, -9.596, 19.053], [-7.875, -14.387, 19.053], [-5.241, -13.19, 19.053], [-8.928, -11.992, 19.053], [-6.821, -16.783, 19.053], [-4.187, -15.585, 19.053], [-5.768, -19.179, 19.053], [-9.455, -17.981, 19.053], [-9.192, -7.799, 21.016], [-6.558, -6.601, 21.016], [-3.924, -5.404, 21.016], [-8.138, -10.195, 21.016], [-5.504, -8.997, 21.016], [-9.718, -13.788, 21.016], [-7.084, -12.591, 21.016], [-4.451, -11.393, 21.016], [-8.665, -16.184, 21.016], [-6.031, -14.986, 21.016], [-7.611, -18.58, 21.016], [-4.978, -17.382, 21.016]]}, "notes_on_the_results": {"warnings": ["The ceramic's top, from which the height is taken, is at its highest O, and 0.26 Å above the bare face's. Of the atoms in its outer 1 Å, 1 of 8 O has risen by 0.26 Å, 2 of 8 Zr have risen by 0.13 to 0.20 Å and 2 of 8 O have sunk by 0.20 to 0.33 Å. The rest have kept their heights within 0.1 Å."]}, "run_times": ["search of a film's placings with PET-MAD (120 atoms): 116 s on 16 vCPUs (AMD EPYC).", "r²SCAN+rVV10 relaxation of a slab, 5 runs (48 to 120 atoms): 55 to 528 s each on 16 vCPUs (AMD EPYC, Intel Xeon).", "r²SCAN+rVV10 levels of a slab (120 atoms): 97 s on 16 vCPUs (AMD EPYC)."]}